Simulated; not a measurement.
{"formula": "CsLuCdTe3", "space_group": "Cmcm", "property": "Seebeck coefficient against doping and temperature", "of": {"carriers": "electrons"}, "method": {"name": "Boltzmann equation at a constant relaxation time, on r²SCAN's bands with spin–orbit coupling and without rVV10", "program": "The DFT code and BoltzTraP2 26.3.1", "known_error": "In our only tests with gaps over 1 eV in r²SCAN, on three oxides and TiCoSb, whose gaps reach 2.2 eV, it fell short of all 14 measured coefficients, typically by a third. Our checks add no k-points between the lines that a note describes, so a value can occasionally be off by several times what they show, above all where many bands cross near an edge, as in a supercell."}, "notes": ["Each mass is that of one parabolic band with as many electrons and the same conductivity or Seebeck coefficient.", "While one sign of carrier conducts, the coefficient depends on how the relaxation time changes with energy, and not on its length. The second set of values has scattering in proportion to the density of states, which in doped crystals missed measurements by more, nearly always falling short, and sometimes had the wrong sign.", "The highest power factor is sought among the dopings of 10¹⁷ to 10²¹ per cm³ that give the coefficient the carriers' own sign, and leave the Fermi level within 0.5 eV of the gap.", "Doping only moves the Fermi level in the static crystal's bands, which is crude at 10²¹ per cm³. Phonon drag and polarons are left out, and whether the crystal can be so doped or so heated isn't calculated.", "The remaining notes are on the crystal's structure and ground state.", "The gap in r²SCAN+rVV10 is typically 20 to 30% too narrow, by our tests.", "With spin–orbit coupling a gap in r²SCAN+rVV10 is usually too narrow, so it needn't be nearer the real one than the gap without."], "caution": "Some of these results are doubtful; see the notes after them.", "values": {"net_doping_per_cm3": [1e+18, 1e+19, 1e+20, 1e+21], "seebeck_coefficient_microvolt_per_K": {"300 K": [-484, -291, -121, -30], "600 K": [-572, -374, -184, -57], "900 K": [-621, -423, -229, -82]}, "seebeck_coefficient_with_scattering_by_density_of_states_microvolt_per_K": {"300 K": [-414, -225, -94, 28], "600 K": [-525, -329, -152, 15], "900 K": [-574, -377, -185, -5]}, "seebeck_coefficient_by_axis_microvolt_per_K": {"a": {"300 K": [-487, -294, -122, -28], "600 K": [-574, -377, -186, -54], "900 K": [-622, -424, -230, -79]}, "b": {"300 K": [-408, -211, -29, -47], "600 K": [-476, -278, -85, -142], "900 K": [-535, -338, -153, -194]}, "c": {"300 K": [-484, -291, -120, null], "600 K": [-568, -370, -178, null], "900 K": [-618, -420, -227, null]}}, "conductivity_over_relaxation_time_1e18_per_ohm_m_s": {"300 K": [0.06, 0.59, 5.5, 40], "600 K": [0.054, 0.54, 5.2, 38], "900 K": [0.05, 0.5, 4.8, 36]}, "conductivity_over_relaxation_time_by_axis_1e18_per_ohm_m_s": {"a": {"300 K": [0.15, 1.5, 14, 100], "600 K": [0.14, 1.4, 13, 98], "900 K": [0.13, 1.3, 12, 90]}, "b": {"300 K": [0.0059, 0.054, 0.23, 0.3], "600 K": [0.0027, 0.025, 0.16, 0.37], "900 K": [0.0016, 0.015, 0.11, 0.51]}, "c": {"300 K": [0.028, 0.27, 2.6, null], "600 K": [0.025, 0.25, 2.3, null], "900 K": [0.022, 0.22, 2.1, null]}}, "undoped_seebeck_coefficient_microvolt_per_K": {"900 K": -90}, "undoped_seebeck_coefficient_with_scattering_by_density_of_states_microvolt_per_K": {"900 K": 132}, "undoped_seebeck_coefficient_by_axis_microvolt_per_K": {"a": {"900 K": -301}, "b": {"900 K": 700}, "c": {"900 K": 405}}, "undoped_conductivity_over_relaxation_time_1e18_per_ohm_m_s": {"900 K": 0.0003}, "undoped_conductivity_over_relaxation_time_by_axis_1e18_per_ohm_m_s": {"a": {"900 K": 0.00064}, "b": {"900 K": 2.6e-05}, "c": {"900 K": 0.00023}}, "undoped_carriers_of_each_sign_per_cm3": {"900 K": 3200000000000000.0}, "fermi_level_above_the_conduction_band_bottom_eV": {"300 K": [-0.08, -0.01, 0.07, 0.37], "600 K": [-0.21, -0.09, 0.05, 0.35], "900 K": [-0.37, -0.19, 0.0, 0.32]}, "conductivity_mass_in_electron_masses": {"300 K": [0.47, 0.47, 0.51, 0.7], "600 K": [0.52, 0.52, 0.54, 0.73], "900 K": [0.57, 0.57, 0.59, 0.79]}, "seebeck_mass_in_electron_masses": {"300 K": [0.93, 0.95, 0.98, 1.0], "600 K": [0.92, 0.92, 0.9, 0.97], "900 K": [0.89, 0.89, 0.89, 0.96]}, "highest_power_factor_over_relaxation_time_1e10_W_per_m_K2_s": {"300 K": 8.3, "600 K": 18, "900 K": 29}, "doping_at_that_power_factor_per_cm3": {"300 K": 7e+19, "600 K": 1e+20, "900 K": 3e+20}, "seebeck_coefficient_at_that_power_factor_microvolt_per_K": {"300 K": -144, "600 K": -160, "900 K": -158}, "gap_of_these_bands_eV": 1.6}, "structure": {"cell": {"a": 4.438, "b": 16.738, "c": 11.662}, "sites": [["Cs", "4c", 0, 0.2507, 0.25], ["Lu", "4a", 0, 0, 0], ["Cd", "4c", 0, 0.5422, 0.25], ["Te", "4c", 0, 0.9365, 0.25], ["Te", "8f", 0, 0.3771, 0.5419]], "relaxed_in": "r²SCAN+rVV10", "starting_structure": "a measured one from the Crystallography Open Database"}, "ground_state": {"method": "r²SCAN+rVV10", "program": "dft", "energy_above_hull_meV_per_atom": 0, "magnetic_order": "none"}, "notes_on_the_results": {"notes": ["The bands have a gap of 1.60 eV, against a gap of 1.85 eV without spin–orbit coupling.", "Within 0.3 eV of their bottom, the conduction bands have minima at the zone-boundary point k = (0, 1, 0) (one valley). Here k is in the reciprocal axes of the conventional cell. Valleys with a barrier of under 15 meV between them count as one. Where two bands cross, the interpolation can make the crossing look like a valley.", "The sums count the calculated bands' states within 1.2 eV of the band edges, with BoltzTraP2's limit on the Fermi function's argument (fd._FD_XMAX) set to 60. For the second set, our script finds the mean squared velocity at each energy in bins of 0.005 meV, on up to eight randomly shifted k-meshes.", "BoltzTraP2 interpolated the bands from 216 k-points that symmetry leaves distinct, and misses further points near the edges by about 1 meV. The crystal's lattice planes lie up to 11.7 Å apart, so each k-point near a band edge was put on a line of 12 across the zone, at right angles to those planes. As a check, the sums were repeated with lines of half as many, and with a Fourier series that is smoother from one line to the next, each time with other random shifts. That changes the given tables of Seebeck coefficients and conductivities by 5% or less, with a coefficient's size taken as at least 86 μV/K and at most 500. Any that it changes by over 5%, or doesn't give, is null, as is an axis's coefficient wherever its conductivity is. So is any mass or power factor that rests on one, or itself changes by over 10%, or whose best doping isn't settled.", "The undoped values hang on the gap, and the coefficient above all on the assumption that electrons and holes have the same relaxation time. At 900 K the two sets disagree even in its sign, so the bands alone don't settle it. At 900 K they hold only for a perfect crystal, since a real one's defects can outnumber so few carriers. At 300 and 600 K so few carriers cross the gap that they aren't given.", "The values without an axis are for grains of all orientations side by side. It can conduct under 5% as well along b as it does at best, so the coefficient there is of little use."]}, "run_times": {"this_property": ["r²SCAN single point, 2 runs (12 atoms): 19 s (120 k-points) and 22 s (24 k-points) on 4 vCPUs.", "r²SCAN single point with band energies, 2 runs (12 atoms, 24 k-points): 30 s (bands at 8 k-points) and 33 s (bands at 48 k-points) on 4 vCPUs (Intel Xeon Platinum 8488C).", "r²SCAN+SOC single point with band energies, 3 runs (12 atoms, 24 k-points): from 34 s (bands at 28 k-points) to 93 s (bands at 67 k-points) on 16 vCPUs (Intel Xeon), summing to 3.0 min.", "r²SCAN+SOC single point with band energies (12 atoms, 24 k-points, bands at 101 k-points): 2.9 min on 16 vCPUs (Intel Xeon).", "BoltzTraP2, band interpolation and Boltzmann transport, 3 runs (12 atoms, 10 bands): from 15 s (216 irreducible k-points) to 17 s (167 irreducible k-points) on 4 vCPUs (Intel Xeon), summing to 48 s.", "BoltzTraP2, band interpolation and search for valleys (12 atoms, 10 bands, 121 irreducible k-points): 2 s on 4 vCPUs (AMD EPYC).", "Together these used 1.7 vCPU-hours."]}}